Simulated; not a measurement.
{"formula": "CuAuAl2O4", "space_group": "P-6m2", "property": "Seebeck coefficient against doping and temperature", "of": {"carriers": "holes"}, "method": {"name": "Boltzmann equation at a constant relaxation time, on HSE06's bands with spin–orbit coupling, as our own script fitted them to its levels and r²SCAN's", "program": "The DFT code and BoltzTraP2 26.3.1", "known_error": "In our only tests with gaps over 1 eV in r²SCAN, on three oxides and TiCoSb, whose gaps reach 2.2 eV, it fell short of all 14 measured coefficients, typically by a third. Our checks add no k-points between the lines that a note describes, so a value can occasionally be off by several times what they show, above all where many bands cross near an edge, as in a supercell."}, "notes": ["Each mass is that of one parabolic band with as many holes and the same conductivity or Seebeck coefficient.", "While one sign of carrier conducts, the coefficient depends on how the relaxation time changes with energy, and not on its length. The second set of values has scattering in proportion to the density of states, which in doped crystals missed measurements by more, nearly always falling short, and sometimes had the wrong sign.", "The highest power factor is sought among the dopings of 10¹⁷ to 10²¹ per cm³ that give the coefficient the carriers' own sign, and leave the Fermi level within 0.5 eV of the gap.", "Doping only moves the Fermi level in the static crystal's bands, which is crude at 10²¹ per cm³. Phonon drag and polarons are left out, and whether the crystal can be so doped or so heated isn't calculated.", "The remaining notes are on the crystal's structure and ground state.", "r²SCAN binds monovalent Cu in oxides too weakly against divalent Cu and the metal, by about 0.1 eV for each Cu atom in our test against measurement. So it makes Cu₂O unstable against CuO and Cu, though the real one is stable.", "r²SCAN puts Cu's and Ag's filled d levels too high, so such a compound's gap is typically 0.8 to 1.5 eV too narrow, and can close."], "caution": "Some of these results are doubtful; see the notes after them.", "values": {"net_doping_per_cm3": [1e+18, 1e+19, 1e+20, 1e+21], "seebeck_coefficient_microvolt_per_K": {"300 K": [612, 415, 224, 67], "600 K": [699, 500, 304, 125], "900 K": [750, 552, 355, 169]}, "seebeck_coefficient_with_scattering_by_density_of_states_microvolt_per_K": {"300 K": [549, 352, 169, 34], "600 K": [649, 451, 257, 93], "900 K": [725, 527, 332, 168]}, "seebeck_coefficient_by_axis_microvolt_per_K": {"a": {"300 K": [614, 416, 226, 67], "600 K": [700, 502, 305, 125], "900 K": [751, 553, 356, 169]}, "c": {"300 K": [546, 348, 155, null], "600 K": [626, 428, 232, null], "900 K": [683, 485, 288, null]}}, "conductivity_over_relaxation_time_1e18_per_ohm_m_s": {"300 K": [0.053, 0.53, 5.1, 38], "600 K": [0.041, 0.41, 4.0, 33], "900 K": [0.033, 0.33, 3.2, 28]}, "conductivity_over_relaxation_time_by_axis_1e18_per_ohm_m_s": {"a": {"300 K": [0.077, 0.77, 7.5, 57], "600 K": [0.06, 0.6, 5.9, 48], "900 K": [0.049, 0.49, 4.8, 42]}, "c": {"300 K": [0.0045, 0.044, 0.36, null], "600 K": [0.0019, 0.019, 0.17, null], "900 K": [0.0011, 0.011, 0.11, null]}}, "fermi_level_below_the_valence_band_top_eV": {"300 K": [-0.12, -0.06, 0.01, 0.12], "600 K": [-0.3, -0.18, -0.06, 0.1], "900 K": [-0.51, -0.33, -0.15, 0.06]}, "conductivity_mass_in_electron_masses": {"300 K": [0.53, 0.53, 0.55, 0.73], "600 K": [0.69, 0.69, 0.71, 0.87], "900 K": [0.86, 0.86, 0.87, 1.0]}, "seebeck_mass_in_electron_masses": {"300 K": [2.5, 2.5, 2.5, 2.3], "600 K": [2.5, 2.5, 2.4, 2.4], "900 K": [2.4, 2.4, 2.4, 2.4]}, "highest_power_factor_over_relaxation_time_1e10_W_per_m_K2_s": {"300 K": 29, "600 K": 55, "900 K": 80}, "doping_at_that_power_factor_per_cm3": {"300 K": 2e+20, "600 K": 5e+20, "900 K": 1e+21}, "seebeck_coefficient_at_that_power_factor_microvolt_per_K": {"300 K": 160, "600 K": 171, "900 K": 172}, "gap_of_these_bands_eV": 2.11}, "structure": {"cell": {"a": 2.875, "c": 11.766}, "sites": [["Cu", "1a", 0, 0, 0], ["Au", "1d", "1/3", "2/3", 0.5], ["Al", "2i", "2/3", "1/3", 0.2394], ["O", "2g", 0, 0, 0.158], ["O", "2h", "1/3", "2/3", 0.3198]], "relaxed_in": "r²SCAN", "starting_structure": "a calculated one from the Open Quantum Materials Database"}, "ground_state": {"method": "r²SCAN", "program": "dft", "energy_above_hull_meV_per_atom": 77, "magnetic_order": "none"}, "notes_on_the_results": {"notes": ["The bands are r²SCAN's, corrected by a fit to HSE06's own levels at 48 k-points. Near the edges the fit misses a point that is left out of it by about 4 meV, on average.", "The bands have a gap of 2.11 eV, against a gap of 1.30 eV in r²SCAN with spin–orbit coupling.", "Within 0.3 eV of their top, the valence bands have maxima at L (3 valleys). Valleys with a barrier of under 15 meV between them count as one. Where two bands cross, the interpolation can make the crossing look like a valley.", "The sums count the calculated bands' states within 1.2 eV of the band edges, with BoltzTraP2's limit on the Fermi function's argument (fd._FD_XMAX) set to 60. For the second set, our script finds the mean squared velocity at each energy in bins of 0.005 meV, on up to eight randomly shifted k-meshes.", "BoltzTraP2 interpolated the bands from 405 k-points that symmetry leaves distinct, and misses further points near the edges by about 1 meV. The crystal's lattice planes lie up to 11.8 Å apart, so each k-point near a band edge was put on a line of 16 across the zone, at right angles to those planes. As a check, the sums were repeated with lines of half as many, and with a Fourier series that is smoother from one line to the next, each time with other random shifts. That changes the given tables of Seebeck coefficients and conductivities by 2% or less, with a coefficient's size taken as at least 86 μV/K and at most 500. The values along an axis are null wherever it conducts under 2% as well as the best, since the fit's errors of a few meV can exceed the bands' own dispersion along it.", "The values without an axis are for grains of all orientations side by side. It can conduct under 5% as well along c as it does at best, so the coefficient there is of little use."]}, "run_times": {"this_property": ["r²SCAN+SOC single point with band energies, 3 runs (8 atoms, 128 k-points): from 6 s (bands at 63 k-points) to 15 s (bands at 119 k-points) on 16 vCPUs, summing to 28 s.", "r²SCAN+SOC single point with band energies, 2 runs (8 atoms, 128 k-points): 19 s (bands at 16 k-points) and 28 s (bands at 21 k-points) on 4 vCPUs (Intel Xeon).", "Gaussian-process model of a hybrid's correction to the bands, 3 runs: 1 to 2 s each on 4 vCPUs (Intel Xeon), summing to 4 s.", "HSE06+SOC single point with band energies, 2 runs (8 atoms, 98 k-points, light settings): 42 s (bands at 18 k-points) and 58 s (bands at 14 k-points) on 16 vCPUs (AMD EPYC).", "r²SCAN+SOC single point with band energies (8 atoms, 128 k-points, bands at 193 k-points): 28 s on 16 vCPUs (Intel Xeon).", "BoltzTraP2, band interpolation and Boltzmann transport, 3 runs (8 atoms, 8 bands): from 20 s (273 irreducible k-points) to 25 s (405 irreducible k-points) on 4 vCPUs (AMD EPYC), summing to 68 s.", "BoltzTraP2, band interpolation and search for valleys (8 atoms, 8 bands, 218 irreducible k-points): 5 s on 4 vCPUs (AMD EPYC).", "Together these used 50 vCPU-minutes."]}}